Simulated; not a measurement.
{"formula": "CdS", "space_group": "P6_3mc", "property": "a dopant's or impurity's charge states, levels and formation energy", "of": {"defect": "interstitial H"}, "series": ["Guests between the atoms in CdS (P6_3mc)", "H between the atoms in different crystals"], "results": {"r²SCAN+rVV10": {"method": {"name": "r²SCAN+rVV10 supercell at one k-point, searched from several starting structures in PBEsol, corrected for its size, and set against HSE06's band edges, with the energies of the states that are stable or nearly so from a larger supercell of 96 atoms", "program": "VASP 6.6.1 for the supercells and the alignment of the band edges, and our DFT code for the host's permittivities, gap in HSE06 and competing phases, with our own scripts for the search, the relaxations and the size correction", "known_error": "As it's run here, 10 levels of interstitial hydrogen were 0.07 eV from measured ones on average, or 25% of their mean depth, and mostly too deep. The tests of the method as it's run here weren't blind: the calculation, and our rules for which values count, were refined after results on those cases had been seen, though nothing was fitted to them. With earlier builds and no larger supercell, a blind test passed our mark on hydrogen in eight semiconductors, whose depths were 0.07 eV from measured ones on average (17% of the mean depth). Formation energies were checked only for 8 interstitial 3d metals in Si, and were 0.43 eV (16%) from measured ones on average, and mostly too low.", "formation_energies": "They are VASP's, all lowered by 0.01 eV, which is our DFT code's difference from it on single points at a charge of +1, each with its own elements. That is because VASP's PAW files here are lighter."}, "values": {"host_band_gap_in_HSE06_eV": 2.23, "stable_charges": [1, -1], "transition_levels": [{"charges": "+1/-1", "above_valence_band_eV": 2.0, "below_conduction_band_eV": 0.23}], "formation_energy_with_fermi_level_at_valence_band_top_eV": {"+1": 0.14, "-1": 4.14}, "formation_energy_with_fermi_level_in_mid_gap_eV": 1.25, "growth_for_these_energies": {"favours_the_defect": "most", "chemical_potentials_from_elements_at_0_K_eV": {"H": -0.71}, "in_equilibrium_with": ["H₂ gas at 1000 K and 1 bar"]}}, "bader_charges": {"method": "Bader's partition of r²SCAN+rVV10's density in our DFT code, on VASP's structures and spins, in units of e. They are usually much smaller than formal charges.", "by_the_cell's_charge": {"+1": {"guest": -0.02, "nearest_neighbours": [{"element": "S", "count": 1, "mean_charge": -0.46, "in_the_perfect_crystal": -0.94}]}, "−1": {"guest": -0.48, "nearest_neighbours": [{"element": "Cd", "count": 3, "mean_charge": 0.95, "in_the_perfect_crystal": 0.94}]}}}, "second_code": {"method": "Our DFT code repeated the stable states in r²SCAN+rVV10 as single points on VASP's structures and spins, with its own PAW files and its own energies of the elements. It then searched each for a lower electronic state, with the spin free and the atoms held. The structures, the band edges, any change in a larger supercell and any hydrogen-like estimate are taken from the first calculation, so those aren't checked.", "levels_above_valence_band": {"(+1/−1)": {"VASP_eV": 2.0, "dft_eV": 2.01, "difference_as_percent_of_the_gap": 0.5}}, "formation_energy_from_the_elements_in_mid_gap": {"VASP_eV": 0.55, "dft_eV": 0.54, "difference_as_percent": -2.2}, "search_by_charge": {"+1": "It found no state more than 0.05 eV lower.", "−1": "It found no state more than 0.05 eV lower."}}}, "HSE06": {"method": {"name": "HSE06 supercell at one k-point, with the atoms relaxed from where r²SCAN+rVV10 left them after a search in PBEsol, and corrected for its size, with r²SCAN+rVV10's changes of energy in a larger supercell of 96 atoms", "program": "Our DFT code, after the semilocal runs in VASP 6.6.1, with our own scripts for the search, the relaxations and the size correction", "known_error": "As it's run here, 10 levels of interstitial hydrogen were 0.06 eV from measured ones on average, or 23% of their mean depth. The tests of the method as it's run here weren't blind: the calculation, and our rules for which values count, were refined after results on those cases had been seen, though nothing was fitted to them. With an earlier build of VASP, no larger supercell and the atoms held, a blind test passed our mark on hydrogen in eight semiconductors, whose depths were 0.09 eV from measured ones on average (20% of the mean depth)."}, "values": {"host_band_gap_eV": 2.23, "stable_charges": [1, -1], "further_charges_may_be_stable": true, "transition_levels": [{"charges": "+1/-1", "above_valence_band_eV": 2.16, "below_conduction_band_eV": 0.07}]}}, "DD-RSH-CAM": {"method": {"name": "DD-RSH-CAM supercell at one k-point, with the atoms relaxed from where r²SCAN+rVV10 left them after a search in PBEsol, and corrected for its size, with r²SCAN+rVV10's changes of energy in a larger supercell of 96 atoms", "program": "Our DFT code, after the semilocal runs in VASP 6.6.1, with our own scripts for the search, the relaxations and the size correction", "known_error": "As it's run here, 10 levels of interstitial hydrogen were 0.18 eV from measured ones on average, or 67% of their mean depth, and mostly too deep. We count that as a miss. The tests of the method as it's run here weren't blind: the calculation, and our rules for which values count, were refined after results on those cases had been seen, though nothing was fitted to them. With an earlier build of VASP, no larger supercell and the atoms held, a blind test passed our mark on hydrogen in eight semiconductors, whose depths were 0.13 eV from measured ones on average (29% of the mean depth)."}, "values": {"host_band_gap_eV": 2.81, "stable_charges": [1, -1], "transition_levels": [{"charges": "+1/-1", "above_valence_band_eV": 2.55, "below_conduction_band_eV": 0.26}]}}}, "agreement": "The functionals r²SCAN+rVV10, HSE06 and DD-RSH-CAM agree that this defect can turn positive (a donor level) or negative (an acceptor level), and that it is stable at a charge of +1 and −1. A level counts here however deep it is, and needn't dope the crystal. Further charges may be stable in HSE06. The one level that can be compared is (+1/−1): r²SCAN+rVV10, HSE06 and DD-RSH-CAM put it 90%, 97% and 91% of the way up their gaps, and differ by 7% of the gap. These results aren't independent: the hybrids start from r²SCAN+rVV10's structures and spins, or from each other's, and try no other charge, and r²SCAN+rVV10 takes HSE06's band edges.", "formation_energy_from_the_elements_in_mid_gap": {"about": "The guest comes from its element at 0 K, and any atom that it replaces returns to its own, so no compound limits their chemical potentials. The Fermi level is in the middle of HSE06's gap, and each method has its own lowest charge there. The elements have r²SCAN's structures and magnetic orders in each method, but for weak moments and moves worth under 0.05 eV, and any change that r²SCAN found in a larger supercell is added in each. Unless it's noted otherwise, the r²SCAN and rev-vdW-DF2 values are VASP's, shifted by our DFT code's difference from it on single points in r²SCAN. The HSE06 value comes from the same code and supercells as its levels, with no dispersion forces. The rev-vdW-DF2 value comes from single points in VASP on r²SCAN's structures and spins, at each charge within 0.5 eV of the lowest in r²SCAN. HSE06's and rev-vdW-DF2's formation energies haven't been checked against measurements.", "r²SCAN+rVV10": {"program": "VASP, shifted towards our DFT code", "charge": 1, "energy_eV": 0.54}, "HSE06": {"program": "our DFT code", "charge": 1, "energy_eV": 0.5, "by_charge_with_fermi_level_at_valence_band_top_eV": {"+1": -0.62, "−1": 3.71}}, "rev-vdW-DF2": {"program": "VASP, shifted towards our DFT code", "charge": 1, "energy_eV": 0.59}, "agreement": {"on_the_sign": "they agree", "spread_eV": 0.09, "spread_as_percent_of_the_mean_size": 17}}, "explaining_quantities": {"about": "These are for the first supercell, and the charges that came out stable, except those whose energy is only an estimate. Each functional relaxes from the last one's structure, and stops once it's predicted to gain under 8 meV more (16 in r²SCAN, after its first step), so distances may be a few hundredths of an Å off its own minimum, or still the last one's. One k-point can split bonds that should be equal, by as much as 6% for a soft centre in a narrow gap, and so a splitting of that size doesn't show a real distortion. A guest's move off its site may be false too. Orbitals are Kohn–Sham ones at the supercell's one k-point, which misses the band edges, and count from that functional's own valence-band top with no correction for the cell's charge, so they aren't transition levels. The nearest atoms needn't all be bonded.", "host_band_edges_on_r²SCAN+rVV10's_structure_with_the_mean_potentials_aligned": {"r²SCAN+rVV10": {"valence_band_top_eV": 0.0, "conduction_band_bottom_eV": 1.6}, "HSE06": {"valence_band_top_eV": -0.38, "conduction_band_bottom_eV": 1.85}}, "host_static_permittivity_in_r²SCAN_principal_values": [8.5, 8.5, 9.1], "r²SCAN+rVV10": {"moments_and_shares": "within VASP's atomic spheres", "by_charge": {"+1": {"nearest_atoms_Å": {"S": [1.35], "Cd": [2.46, 3.13, 3.22]}, "largest_move_of_a_host_atom_Å": 0.96, "the_cell's_moment_μB": 0, "highest_filled_orbital": {"eV": -0.21, "percent_on_the_guest": 0}, "lowest_empty_orbital": {"eV": 2.48, "percent_on_the_guest": 0}}, "-1": {"no_atom_moved_in_this_functional": true, "nearest_atoms_Å": {"Cd": [2.05, 2.1, 2.21], "S": [3.02]}, "largest_move_of_a_host_atom_Å": 0.43, "the_cell's_moment_μB": 0, "highest_filled_orbital": {"eV": 0.58, "percent_on_the_guest": 23}, "lowest_empty_orbital": {"eV": 2.65, "percent_on_the_guest": 1}}}}, "HSE06": {"moments_and_shares": "Hirshfeld's and Voronoi's, in our DFT code", "by_charge": {"+1": {"nearest_atoms_Å": {"S": [1.34], "Cd": [2.49, 3.14, 3.2]}, "largest_move_of_a_host_atom_Å": 0.97, "the_cell's_moment_μB": 0, "highest_filled_orbital": {"eV": -0.23, "percent_on_the_guest": 0}, "lowest_empty_orbital": {"eV": 3.12, "percent_on_the_guest": 2}}, "-1": {"no_atom_moved_in_this_functional": true, "nearest_atoms_Å": {"Cd": [2.05, 2.1, 2.21], "S": [3.02]}, "largest_move_of_a_host_atom_Å": 0.43, "the_cell's_moment_μB": 0, "highest_filled_orbital": {"eV": 0.61, "percent_on_the_guest": 33}, "lowest_empty_orbital": {"eV": 3.29, "percent_on_the_guest": 1}}}}, "DD-RSH-CAM": {"moments_and_shares": "Hirshfeld's and Voronoi's, in our DFT code", "by_charge": {"+1": {"nearest_atoms_Å": {"S": [1.34], "Cd": [2.49, 3.13, 3.2]}, "largest_move_of_a_host_atom_Å": 0.98, "the_cell's_moment_μB": 0, "highest_filled_orbital": {"eV": -0.24, "percent_on_the_guest": 0}, "lowest_empty_orbital": {"eV": 3.74, "percent_on_the_guest": 2}}, "-1": {"nearest_atoms_Å": {"Cd": [2.09, 2.11, 2.19], "S": [3.03]}, "largest_move_of_a_host_atom_Å": 0.42, "the_cell's_moment_μB": 0, "highest_filled_orbital": {"eV": 0.62, "percent_on_the_guest": 35}, "lowest_empty_orbital": {"eV": 3.92, "percent_on_the_guest": 1}}}}}, "structure": {"host": {"relaxed_in": "r²SCAN+rVV10", "relaxed_by": "our DFT code", "cell": {"a": 4.144, "c": 6.736}, "sites": [["Cd", "2b", "1/3", "2/3", 0], ["S", "2b", "1/3", "2/3", 0.3768]], "starting_structure": "a measured one from the Crystallography Open Database"}, "defect_in_r²SCAN+rVV10": {"supercell_vectors_Å": [[8.287, 0.0, -6.736], [-4.144, 7.177, -6.736], [4.144, 7.177, 6.736]], "the_16_nearest_atoms_from_the_guest_by_charge_Å": {"+1": [["S", 0.08, 0.04, 1.35], ["Cd", 0.1, 0.03, -2.45], ["Cd", -2.11, -1.23, 1.96], ["Cd", 0.09, 2.59, 1.91], ["Cd", 2.28, -1.24, 1.91], ["S", -2.04, -1.21, -2.37], ["S", 0.07, 2.49, -2.36], ["S", 2.22, -1.21, -2.38], ["S", -4.03, 0.06, 1.0], ["S", -1.99, -3.56, 1.05], ["S", 2.12, -3.56, 1.0], ["S", -2.0, 3.64, 1.04], ["S", 2.18, 3.6, 0.99], ["Cd", -1.98, -3.58, -1.48], ["Cd", -4.08, 0.04, -1.53], ["S", 4.25, 0.04, 1.05]], "-1": [["Cd", 0.02, -1.97, -0.58], ["Cd", -1.74, 1.02, -0.59], ["Cd", 1.84, 1.07, -0.61], ["S", -2.19, -1.26, -1.66], ["S", 0.03, 2.55, -1.65], ["S", 2.23, -1.23, -1.65], ["S", 2.12, 1.25, 1.93], ["S", 0.02, -2.45, 1.94], ["S", -2.14, 1.21, 1.94], ["Cd", -0.02, 2.35, 2.69], ["Cd", 2.04, -1.16, 2.7], ["Cd", -2.03, -1.19, 2.71], ["S", 0.03, -4.53, -1.44], ["S", -3.94, 2.32, -1.43], ["Cd", -0.01, 2.42, -4.15], ["Cd", 2.11, -1.19, -4.15]]}}}, "notes": {"on all the methods": ["Charges from +1 to −1 were calculated, in a supercell of 48 atoms whose images lie 10.7 Å apart. There, at one mean-value k-point, away from Γ, VASP relaxed 41 defect structures with PBEsol, and then, with r²SCAN+rVV10, the best at each charge that the defect held. A relaxation stops, often at its first step in the second functional, once it is predicted to gain under 4 meV more in the first or 8 meV in the second (16 after its first step), and that gain is counted. One that runs out of steps may have up to 50 meV left. The size correction (after Kumagai and Oba) uses a static permittivity of 8.5 to 9.1 by axis. Of the structures in PBEsol, 24 began from random places, at charges of +1 and −1, and four of these came to no usable end. Where PBEsol left other forms near the best there, the lowest few were relaxed in r²SCAN+rVV10 too. Last, four in PBEsol began from the best structure of a nearby charge. That stage, with its finds carried to nearby charges, lowered the first supercell's own state by 0.07 eV at +1.", "Only the nearest neighbours are listed, so longer bonds may be left out.", "Every value leaves out spin–orbit coupling, which in r²SCAN+rVV10 hardly changes the host's gap.", "The host was relaxed with its symmetry kept. On a coarser k-mesh that both codes took, VASP's gap with the supercell's PAW files differs from our DFT code's in HSE06 by −0.007 eV (−0.3%), and in DD-RSH-CAM by +0.011 eV (+0.4%).", "DD-RSH-CAM's share of exact exchange comes from the electronic permittivity in r²SCAN, and wasn't made self-consistent. Fitted to the screening in the random-phase approximation on r²SCAN's bands, its inverse range is 1.25 Å⁻¹.", "The search can still miss a lower structure. In 91 settled defects of a random sample, twelve further random starting structures at each charge that they held lowered the least energy at some Fermi level by over 0.1 eV in 11, in r²SCAN's first supercell. The median of those falls was 0.4 eV (17% of the gap), and the largest 1.9 eV. Counting unstable charges too, 27 of 424 states fell by over 0.1 eV. This record's values include no such further random structures.", "At a charge of +1, the stage with random starts replaced the search's earlier state, for a gain of under 0.5 eV. That earlier state didn't go on to any larger supercell or hybrid, where it could be the lower. ", "To scale any error here, 0.1 eV is 4.5% of this crystal's gap in HSE06. The tests and other runs of ours that the methods' notes cite mostly used earlier builds of the programs."], "on r²SCAN+rVV10": ["Aligned by the mean electrostatic potential, HSE06's valence-band top lies 0.38 eV below r²SCAN+rVV10's, and its conduction-band bottom 0.26 eV above r²SCAN+rVV10's, whose gap is 1.60 eV with the supercell's settings. Unless it is said below, a deep level stays put while those edges move, so its depth changes by that edge's shift.", "With r²SCAN+rVV10, VASP also relaxed the states that are stable or nearly so in a larger supercell, of 96 atoms whose images lie 13.5 Å apart, and corrected them likewise. That changed their energies by +0.01 eV at +1, −0.01 eV at 0 and +0.02 eV at −1. The results include those changes, while the structures are the first cell's. Any other charge takes the change of the nearest one that was repeated. Counting from the valence-band top, the first cell alone gave (+1/−1) at 2.00 eV.", "The level (+1/−1) takes more than one electron at once (negative U), and there the charge 0 lies 0.20 eV higher by a hydrogen-like estimate.", "At a charge of +1, it has 1 S at 1.35 Å, and one Cd atom has moved 1.0 Å away from it. At a charge of −1, it has 3 Cd at 2.05 to 2.21 Å.", "H₂ is taken as no richer than at 1000 K and 1 bar, and all else is at 0 K. ", "The chemical potentials rest on energies at 0 K in r²SCAN+rVV10, by our DFT code, of the elements, the host and any competing phases, each relaxed within its symmetry and searched for lower magnetic states in small cells. Those phases were picked from lists of known and predicted crystals by earlier calculations and learned potentials' estimates, so one may have been missed. Unmeasured cells that seem to be only the host with a little of the guest weren't counted."], "on HSE06": ["Our DFT code then relaxed the perfect cell and three of the defect's structures in HSE06, on the same lattice but without dispersion forces. The perfect cell's atoms hardly moved. The valence-band top and the gap of 2.23 eV are HSE06's by our DFT code for the crystal's own cell, whose atoms were relaxed likewise, but on a k-mesh and with its symmetry kept. That hardly changed the gap.", "At each structure's end our DFT code searched for a lower electronic state, with the net spin free. The atoms were held in that search, so it can miss a state that is lower only once they have moved. For the states that count it found none more than 0.03 eV lower.", "With r²SCAN+rVV10, VASP also relaxed the states that are stable or nearly so in a larger supercell, of 96 atoms whose images lie 13.5 Å apart, and corrected them likewise. That changed their energies by +0.01 eV at +1, −0.01 eV at 0 and +0.02 eV at −1. HSE06 wasn't run in that cell, and its energies at those charges are given the same changes. Any other charge takes the change of the nearest one that was repeated.", "As the Fermi level rises through the gap, the defect's charge goes from +1 to −1. (+1/−1) lies 2.16 eV above the valence-band top and 0.07 eV below the conduction-band bottom. It takes more than one electron at once, but there the charge 0 lies 0.04 eV higher by a hydrogen-like estimate, so near that a negative U isn't shown.", "Counting from the valence-band top, the study from r²SCAN+rVV10's energies, in the same gap, has (+1/−1) at 2.00 eV.", "At a charge of +1, it has 1 S at 1.34 Å, and one Cd atom has moved 1.0 Å away from it. At a charge of −1, it has 3 Cd at 2.05 to 2.21 Å.", "The defect's own relaxation in HSE06 gained 0.01 eV at +1, 0.03 eV at 0 and 0.00 eV at −1.", "From H₂ gas at 1000 K and 1 bar, whatever else that would form, H⁺ costs 0.09 eV with the Fermi level at the valence-band top.", "The level (+1/−1) lies so near the conduction-band bottom that the charge −1 may not be stable."], "on DD-RSH-CAM": ["Our DFT code then relaxed the perfect cell and three of the defect's structures in DD-RSH-CAM, on the same lattice but without dispersion forces. The perfect cell's atoms hardly moved. The valence-band top and the gap of 2.81 eV are DD-RSH-CAM's by our DFT code for the crystal's own cell, whose atoms were relaxed likewise, but on a k-mesh and with its symmetry kept. That hardly changed the gap. DD-RSH-CAM's share of exact exchange falls from 100% at short range to 18% at long range, which is the inverse of the crystal's electronic permittivity, and is half way between at 0.4 Å.", "At each structure's end our DFT code searched for a lower electronic state, with the net spin free. The atoms were held in that search, so it can miss a state that is lower only once they have moved. For the states that count it found none more than 0.03 eV lower.", "With r²SCAN+rVV10, VASP also relaxed the states that are stable or nearly so in a larger supercell, of 96 atoms whose images lie 13.5 Å apart, and corrected them likewise. That changed their energies by +0.01 eV at +1, −0.01 eV at 0 and +0.02 eV at −1. DD-RSH-CAM wasn't run in that cell, and its energies at those charges are given the same changes. Any other charge takes the change of the nearest one that was repeated.", "As the Fermi level rises through the gap, the defect's charge goes from +1 to −1. (+1/−1) lies 2.55 eV above the valence-band top and 0.26 eV below the conduction-band bottom. It takes more than one electron at once (negative U), and there the charge 0 lies 0.23 eV higher by a hydrogen-like estimate.", "Counting from the valence-band top, the study from r²SCAN+rVV10's energies, in HSE06's gap of 2.2 eV, has (+1/−1) at 2.00 eV. That puts (+1/−1) 0.23 eV below HSE06's conduction-band bottom.", "At a charge of +1, it has 1 S at 1.34 Å, and one Cd atom has moved 1.0 Å away from it. At a charge of −1, it has 3 Cd at 2.09 to 2.19 Å.", "The defect's own relaxation in DD-RSH-CAM gained 0.01 eV at +1, 0.05 eV at 0 and 0.00 eV at −1.", "From H₂ gas at 1000 K and 1 bar, whatever else that would form, H⁺ costs −0.29 eV with the Fermi level at the valence-band top."]}, "run_times": ["HSE06 single point, with a search for lower states, in our DFT code (48 atoms): 20 s on one H100.", "HSE06 relaxation, with a search for lower states, in our DFT code, 2 runs (48 to 49 atoms): 13 to 16 s each on one H200.", "HSE06 band edges of the host in our DFT code (4 atoms): 10 s on 16 vCPUs (AMD EPYC).", "HSE06 relaxation of the host's own cell in our DFT code (4 atoms): 7 s on 8 vCPUs (AMD EPYC).", "HSE06 relaxation, with a search for lower states, in our DFT code, 2 runs (49 atoms): 234 to 460 s each on 8 vCPUs (AMD EPYC).", "DD-RSH-CAM single point, with a search for lower states, in our DFT code (48 atoms): 22 s on one H200.", "DD-RSH-CAM relaxation, with a search for lower states, in our DFT code (48 atoms): 20 s on one H200.", "DD-RSH-CAM band edges of the host in our DFT code (4 atoms): 15 s on 16 vCPUs (AMD EPYC).", "DD-RSH-CAM relaxation of the host's own cell in our DFT code (4 atoms): 24 s on 8 vCPUs (Intel Xeon).", "DD-RSH-CAM relaxation, with a search for lower states, in our DFT code, 2 runs (49 atoms): 23 to 36 s each on one H100.", "DD-RSH-CAM relaxation, with a search for lower states, in our DFT code (49 atoms): 408 s on 8 vCPUs (AMD EPYC).", "HSE06 single point of a reference in our DFT code (2 atoms): 5 s on 8 vCPUs (AMD EPYC).", "DD-RSH-CAM single point of a reference in our DFT code (2 atoms): 7 s on 8 vCPUs (AMD EPYC).", "r²SCAN+rVV10 single point, with a search for lower states, in our DFT code, 3 runs (48 to 49 atoms): 33 to 38 s each on 8 vCPUs (AMD EPYC).", "r²SCAN+rVV10 single point of a reference in our DFT code (2 atoms): 4 s on 8 vCPUs (AMD EPYC)."]}